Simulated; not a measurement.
{"step": "AlHCl2* → AlCl2* + H*", "face": "Cu(111)", "about": "Part of a network of reactions for the thermal atomic layer deposition of Cu on itself. The slab was cut from the crystal at rev-vdW-DF2's lattice (a = 3.608 Å), and is 6.2 Å thick, with its lowest 50% of atoms held. In rev-vdW-DF2's tests of this slab with Cl, CO and an adatom, a finer k-mesh than the energies' moved an energy of adsorption by up to 0.02 eV (1.4%), a wider cell (where the site was the same) by 0.03 eV (2.2%), and more held layers by 0.04 eV (3.0%), where the percentages are of those energies' mean size.", "method": "Plane-wave PAW DFT in our DFT code. rev-vdW-DF2 made the structures and vibrations, from starts that learned potentials proposed, and r²SCAN+rVV10, optB88-vdW and RPBE are single points on those structures. optB88-vdW is close kin to rev-vdW-DF2, so their agreement shows little, and RPBE has no dispersion, so it binds large fragments too weakly. A star marks what is adsorbed. Each fragment is alone in its cell on a clean face, where a film that grows is crowded and rough. Energies are electronic, with no zero-point energy unless they say so. The slab is Cu64, with its lowest 32 atoms held, in a cell of 0.90 nm² by 22.5 Å, with a dipole correction. Its k-mesh is 2×2 shifted for structures and 4×4 shifted for energies, which are extrapolated from a Gaussian smearing of 0.2 eV. Each energy had a search for lower electronic states. rev-vdW-DF2's also tested for a magnet, and the other methods have spin only where it found one. Wavenumbers are with the slab held still, so by the reduced mass the stretch of a bond to one of its atoms is too low, by up to about half where that atom is much the lighter. Reactants and products are each at their lowest found, and apart, from runs that aren't among those timed here. Free molecules and solids were relaxed in rev-vdW-DF2 too, in cells and meshes of their own, and each method has one cutoff for them and the slab. Atoms count as bonded within 1.22 times the sum of their covalent radii plus 0.1 Å, and hollows of different stacking aren't told apart.", "search": "The learned potential PET-MAD began 18 scans and 40 guesses with the bonds half made, and refined the lowest, which it also tried at 24 other places. Another learned potential climbed from 32 copies of the lowest tops. DFT tried 2 of the lowest paths, and a lower one may exist. Moves between sites and conformers are taken to be faster than the step. One calculator jumped between all these structures, which is the likely cause of any warning on its trajectory's energy.", "known_errors": ["Against 15 barriers of small molecules on Ru, Rh, Ir and NiAl, derived from measurements (three are those of functionals that match molecular beams, one of them RPBE), the mean absolute error was 0.41 eV (46% of the mean size) in rev-vdW-DF2, 0.50 (55%) in r²SCAN+rVV10, 0.35 (39%) in optB88-vdW and 0.16 (18%) in RPBE. On average rev-vdW-DF2 put the 7 from the gas 0.56 eV (77%) too low, the 5 splittings on the surface 0.29 eV (31%) too low and the 3 recombinations 0.28 eV (22%) too high. In rev-vdW-DF2, 29 differences between them of over 0.2 eV (0.87 on average) were 58% off, and 86% had the right sign. So rev-vdW-DF2 missed our pass mark (0.2 eV and 25%, with differences under 50% off and 85% right in sign). RPBE met it. Trends between faces are barely tested. No measured case had a halogen, a precursor or a large ligand, or was on Mo or a silicide.", "In all 26 whole reactions that were checked against tabulated enthalpies (of metal halides, carbonyls and RuO₄), all four methods put the way from the gaseous precursor to the film too far uphill, by a mean 1.6 to 1.9 eV a molecule (47% to 57% of the mean size). Their spread doesn't show this error, and how it's shared among the steps is unknown.", "A random 162 steps were searched again on PET-MAD alone, about three times as hard and from another seed. In rev-vdW-DF2 its top was over 0.1 eV lower (about 14% of a typical barrier) in 24, and that much higher in 11. Only 10 of the lower ones were converged saddles that lead to the products, and those were at most 0.5 eV lower.", "As a test of the program alone, VASP made r²SCAN+rVV10 single points on the same structures for 1099 steps of smaller fragments without spin. Its barriers differed from our DFT code's by a mean 0.004 eV (0.6% of their mean size), and by at most 0.03."], "outcome": "The top is a saddle that was converged on DFT's forces, with a negative curvature along its mode. DFT relaxations from its two sides gave the structures before and after it. Those could stop at 0.05 eV/Å, so either may be a shelf and no true minimum.", "top_above_the_reactants_eV": {"rev-vdW-DF2": 0.04, "r²SCAN+rVV10": 0.04, "optB88-vdW": 0.06, "RPBE": 0.01, "range": "0.05 eV, of values near zero (0.02 eV without RPBE)"}, "top_above_the_free_molecule_eV": {"rev-vdW-DF2": -1.4, "r²SCAN+rVV10": -1.83, "optB88-vdW": -1.35, "RPBE": -0.61, "range": "1.22 eV, 94% of their mean size (0.48 eV without RPBE)", "signs": "agree"}, "reaction_energy_eV": {"rev-vdW-DF2": -0.15, "r²SCAN+rVV10": -0.14, "optB88-vdW": -0.13, "RPBE": -0.21, "range": "0.08 eV, 51% of their mean size (0.02 eV without RPBE)", "signs": "agree"}, "rates": {"about": "By transition-state theory, at kT/h over the highest in free energy of the top and the two sides, with no tunnelling, diffusion or count of equivalent paths. Where two fragments meet, a constant is per site, and is to be multiplied by both coverages. The adsorbate's atoms vibrate harmonically on a rigid slab, with imaginary modes and those under 50 cm⁻¹ raised to that, which understates the entropy of what is loosely bound.", "°C": [200, 300, 400], "forward": "In every method its free energy only falls, so it's at the theory's ceiling of kT/h, about 1e13 per s.", "backward": {"rev-vdW-DF2_zero_point_change_to_the_top_eV": -0.05, "rev-vdW-DF2_prefactor_over_the_top_at_300_°C_per_s": "8.9e+12", "log10_rate_constant_per_s": {"rev-vdW-DF2": [11.1, 11.5, 11.8], "r²SCAN+rVV10": [11.2, 11.6, 11.8], "optB88-vdW": [11.3, 11.7, 11.9], "RPBE": [10.5, 11.0, 11.3], "range": [0.8, 0.7, 0.6], "range_without_RPBE": [0.2, 0.2, 0.1]}}, "from_the_gas": {"about": "Of an ideal gas that is trapped at every collision, and then either leaves or takes this step, on 15 sites a nm².", "collisions_per_site_and_s_at_10_Pa": [8100.0, 7400.0, 6800.0], "log10_chance_per_collision": {"rev-vdW-DF2": [0.0, 0.0, 0.0], "r²SCAN+rVV10": [0.0, 0.0, 0.0], "optB88-vdW": [0.0, 0.0, 0.0], "RPBE": [0.0, 0.0, 0.0], "range": [0.0, 0.0, 0.0], "range_without_RPBE": [0.0, 0.0, 0.0]}}}, "in_rev-vdW-DF2": {"apart": {"AlHCl2*": "Al to 3 Cu; Cl to 1 Cu; H to 1 Cu", "AlCl2*": "Al to 3 Cu; Cl to 1 Cu", "H*": "H to 3 Cu"}, "along_the_path": {"before": {"eV_against_the_top_on_the_structures_mesh": -0.04, "parting_Al1–H4_Å": 1.82, "bonded": "Al to 3 Cu; Cl to 1 Cu; H to 1 Cu"}, "top": {"eV_against_the_top_on_the_structures_mesh": 0.0, "parting_Al1–H4_Å": 2.07, "bonded": "Al to 3 Cu; Cl to 1 Cu; H to 1 Cu"}, "after": {"eV_against_the_top_on_the_structures_mesh": -0.14, "parting_Al1–H4_Å": 3.05, "bonded": "Al to 3 Cu; Cl to 1 Cu; H to 3 Cu"}}, "at_the_top": {"bonds_to_the_slab_Å": {"Al1–Cu(s)": [2.36, 2.51, 2.89], "Cl3–Cu(s)": [2.61], "H4–Cu(s)": [1.6]}, "own_bonds_Å": {"Al1–Cl2": 2.11, "Al1–Cl3": 2.19}, "bader_charge_e": 0.15, "bader_charges_e": {"Al1": 2.04, "Cl2": -0.8, "Cl3": -0.74, "H4": -0.35}, "work_function_eV": {"clean": 5.02, "with_it": 5.48}, "d_band_centre_of_the_bonded_atoms_when_clean_eV": -2.44, "largest_move_of_a_slab_atom_Å": 0.1, "wavenumbers_cm-1": "359i 27 39 58 60 111 159 210 334 408 526 1434", "structure_Å": "Al1 0.00 0.00 2.03; Cl2 -0.04 -1.42 3.59; Cl3 -0.23 2.08 2.69; H4 1.93 0.19 1.31; Cu(s) 1.13 -0.14 -0.04; Cu(s) -0.23 2.12 0.08; Cu(s) -1.48 -0.14 0.00"}}, "notes": ["No barrier was sought between the gas and its adsorbed state."], "run_times": ["a search for a fragment's poses with the learned potential PET-MAD (68 atoms): 481 s on 16 vCPUs (AMD EPYC).", "a search for a step's saddles with the learned potential PET-MAD (68 atoms): 488 s on 16 vCPUs (AMD EPYC).", "rev-vdW-DF2 search for a saddle and its ends in our DFT code, with the learned potential PET-MAD choosing the steps (68 atoms): 1,509 s on 16 vCPUs (Intel Xeon).", "rev-vdW-DF2 relaxation of a slab in our DFT code (64 atoms): 33 s on 16 vCPUs (AMD EPYC).", "rev-vdW-DF2 single point on a slab in our DFT code, with a search for lower electronic states, 3 runs (64 to 68 atoms): 61 to 672 s each on 16 vCPUs (AMD EPYC, Intel Xeon).", "r²SCAN+rVV10 single point on a slab in our DFT code, with a search for lower electronic states, 2 runs (64 to 68 atoms): 156 to 254 s each on 16 vCPUs (AMD EPYC).", "optB88-vdW single point on a slab in our DFT code, with a search for lower electronic states, 2 runs (64 to 68 atoms): 51 to 92 s each on 16 vCPUs (AMD EPYC).", "RPBE single point on a slab in our DFT code, with a search for lower electronic states, 2 runs (64 to 68 atoms): 42 to 140 s each on 16 vCPUs (AMD EPYC, Intel Xeon).", "searches for saddles and their ends with a learned potential, and not DFT (68 atoms): 18 s on one shared H100.", "rev-vdW-DF2 force constants of an adsorbate by finite differences in our DFT code (68 atoms): 320 s on 16 vCPUs (AMD EPYC)."]}